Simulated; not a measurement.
{"series": "Interstitials at the basal 30° Shockley partial (Si core) in 4H-SiC", "what_changes": "the defect", "about": "These values are gathered from the members' own records, and the series may have further members that aren't given here. A pair of members is compared in the methods that have both. The methods disagree on it if two put it in opposite orders, each by more than any stated margin, and it's otherwise too close to tell if one is within that margin. Signs are counted likewise. A percentage is null where the mean size is within the margin. Agreement between methods doesn't show that they're right.", "quantities": [{"quantity": "the binding energy at the best place found, with the Fermi level at mid-gap unless a note says otherwise, in eV (positive for attraction)", "methods_and_checks": ["Plane-wave PAW DFT, on periodic arrays of dislocations 1 to 4 nm apart. r²SCAN relaxed the structures, and the other methods are single points. This kind of calculation missed its small check against measurements. In Si, r²SCAN binds neutral O 44% and neutral B 90% more strongly than measured, and neutral Au 53% more weakly, though measurements average over sites. A weaker check of sites, mostly against images of nitride alloys, passed with 9 of 10: in eight cases in GaN, AlN and diamond (four from one experiment) r²SCAN puts the solute on the observed side of the core, as its size alone would, and in GaN it picks the dislocation that gathers more Al, but not the one that gathers more Mg. Binding energies in other hosts, and the charge levels, are unchecked."], "members": [{"member": "H", "note": "Its charge is +1 at the core and +1 in the perfect crystal. Its record lists doubts.", "r²SCAN": 1.55, "HSE06": 1.43, "dielectric-dependent r²SCAN hybrid": 1.56}, {"member": "He", "r²SCAN": 0.63, "HSE06": 0.61, "dielectric-dependent r²SCAN hybrid": 0.62}, {"member": "Li", "note": "Its charge is +1 at the core and +1 in the perfect crystal.", "r²SCAN": 0.86, "HSE06": 0.84, "dielectric-dependent r²SCAN hybrid": 0.85}, {"member": "B", "note": "Its charge is +1 at the core and +1 in the perfect crystal.", "r²SCAN": 2.37, "HSE06": 2.33, "dielectric-dependent r²SCAN hybrid": 2.49}, {"member": "C", "note": "Its charge is +1 at the core and 0 in the perfect crystal.", "r²SCAN": 2.13, "HSE06": 2.29, "dielectric-dependent r²SCAN hybrid": 2.18}, {"member": "N", "note": "Its charge is +1 at the core and 0 in the perfect crystal.", "r²SCAN": 2.07, "HSE06": 2.22, "dielectric-dependent r²SCAN hybrid": 2.14}, {"member": "O", "r²SCAN": 2.71, "HSE06": 2.54, "dielectric-dependent r²SCAN hybrid": 2.72}, {"member": "F", "note": "Its charge is +1 at the core and −1 in the perfect crystal.", "r²SCAN": 2.05, "HSE06": 2.25, "dielectric-dependent r²SCAN hybrid": 2.23}, {"member": "Na", "note": "Its charge is +1 at the core and +1 in the perfect crystal.", "r²SCAN": 2.63, "HSE06": 2.61, "dielectric-dependent r²SCAN hybrid": 2.63}, {"member": "Al", "note": "Its charge is +3 at the core and +3 in the perfect crystal.", "r²SCAN": 1.35, "HSE06": 1.36, "dielectric-dependent r²SCAN hybrid": 1.31}, {"member": "Si", "note": "Its charge is +1 at the core and +2 in the perfect crystal.", "r²SCAN": 2.1, "HSE06": 2.0, "dielectric-dependent r²SCAN hybrid": 2.13}, {"member": "Ni", "note": "Its charge is +1 at the core and 0 in the perfect crystal.", "r²SCAN": 0.83, "HSE06": 1.36, "dielectric-dependent r²SCAN hybrid": 1.22}], "agreement": {"margin": 0.03, "all methods": {"on_each_member's_sign": {"agree": 12, "disagree": 0}, "on_each_pair's_order": {"agree": 58, "disagree": 3, "too_close_to_tell": 5}}, "HSE06 against r²SCAN": {"on_each_member's_sign": {"agree": 12, "disagree": 0}, "on_each_pair's_order": {"agree": 59, "disagree": 2, "too_close_to_tell": 5}, "mean_difference": 0.0467, "mean_absolute_difference_as_percent_of_the_mean_size": 7.2, "mean_absolute_difference_in_changes_between_members_as_percent_of_their_mean_size": 24.3}, "dielectric-dependent r²SCAN hybrid against r²SCAN": {"on_each_member's_sign": {"agree": 12, "disagree": 0}, "on_each_pair's_order": {"agree": 60, "disagree": 2, "too_close_to_tell": 4}, "mean_difference": 0.0667, "mean_absolute_difference_as_percent_of_the_mean_size": 4.3, "mean_absolute_difference_in_changes_between_members_as_percent_of_their_mean_size": 14.2}}}]}